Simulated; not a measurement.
{"formula": "GaTeCl", "space_group": "Pnnm", "property": "self-trapping of a carrier as a small polaron", "of": {"carrier": "hole"}, "method": {"name": "r²SCAN+rVV10 supercell at one k-point, searched from several distortions in PBEsol, with the carrier's self-interaction avoided by taking its energy from an orbital of the distorted, neutral cell and its forces from a run with a twentieth of it, and corrected for the cell's size", "program": "VASP 6.6.1, with our DFT code for the permittivities, and pydefect 0.10.1 for the correction", "known_error": "In 34 cases in oxides and halides, of which only three were free holes, it agreed with measurement on whether a carrier traps itself."}, "notes": ["A starting distortion around a single atom was calculated for Te and Cl, and for no other element.", "The values leave out spin–orbit coupling.", "The remaining notes are on the crystal's structure and ground state.", "The gap in r²SCAN+rVV10 is typically 20 to 30% too narrow, by our tests.", "With spin–orbit coupling a gap in r²SCAN+rVV10 is usually too narrow, so it needn't be nearer the real one than the gap without."], "caution": "The crystal's structure or ground state is in some doubt; see the notes after the results.", "values": {"trapping_energy_eV": 0.0}, "structure": {"cell": {"a": 5.847, "b": 14.401, "c": 4.086}, "sites": [["Ga", "4g", 0.0168, 0.1875, 0], ["Te", "4g", 0.2417, 0.3455, 0], ["Cl", "4g", 0.2622, 0.0727, 0]], "relaxed_in": "r²SCAN+rVV10", "starting_structure": "a measured one from the Crystallography Open Database"}, "ground_state": {"method": "r²SCAN+rVV10", "program": "our DFT code", "energy_above_hull_meV_per_atom": 0, "magnetic_order": "none"}, "notes_on_the_results": {"notes": ["The supercell has 48 atoms, and its images lie 10.0 Å apart. In that cell, at one mean-value k-point, away from Γ, VASP relaxed four starting distortions with PBEsol, and then with r²SCAN+rVV10 the lowest that stayed localised and the likeliest that didn't. In r²SCAN+rVV10, at that k-point, the undistorted cell's highest filled orbital is 56% on Te, 34% on Cl and 10% on Ga, counting only what lies within spheres about the atoms. The hole's level is the energy of the highest filled orbital of the distorted, neutral cell.", "A localised hole is only metastable, and costs 0.13 eV more than a free one at the valence-band top. So the trapping energy is given as 0. Its level lies 0.52 eV above that edge, and the distortion costs 0.65 eV.", "57% of its orbital is on one Te, with 11% on one Cl nearby. The Te's 3 bonds to Ga, of 2.64 Å, lengthen by 0.07 Å. The Te moves 0.33 Å relative to those neighbours.", "These energies already include pydefect's correction for the cell's small size, mostly for the ions' polarisation beyond it. It lowers the hole's energy by 0.13 eV and deepens its level by 0.25 eV, but those parts depend on the supercell, and only the totals belong to the crystal. The correction uses a high-frequency permittivity of 4.3 to 6.7 by axis, and a static permittivity of 5.5 to 11.6 by axis.", "The remaining notes are on the crystal's structure and ground state.", "Learned potentials relaxed some other structures of this formula and put them higher, and DFT didn't calculate them, so one may still be lower."]}, "run_times": {"this_property": ["Our DFT code, r²SCAN single point, 2 runs (12 atoms): 10 s (24 k-points) and 18 s (112 k-points) on 4 vCPUs (AMD EPYC).", "Our DFT code, r²SCAN single point with band energies (12 atoms, 24 k-points, bands at 58 k-points): 9 s on 16 vCPUs (AMD EPYC).", "Our DFT code, r²SCAN single point with band energies, 2 runs (12 atoms, 24 k-points): 8 s (bands at 7 k-points) and 17 s (bands at 27 k-points) on 4 vCPUs (AMD EPYC).", "Our DFT code, r²SCAN DFPT Γ-point phonons, permittivity and Born charges with their ground state (12 atoms, 48 k-points, 210-point k-mesh for the density and further k-points of its own for the field's response): 1.7 min on 16 vCPUs (AMD EPYC).", "pydefect, finite-size charge corrections, 3 runs: 2 to 6 s each on 4 vCPUs (AMD EPYC), summing to 11 s."]}}